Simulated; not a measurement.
{"formula": "V5W4Mn", "space_group": "P4/mmm", "property": "optical response and colour of a metal", "method": {"name": "r²SCAN", "program": "dft", "known_error": "In our tests on 21 metals, its reflectance near 633 nm missed the measured one by 4 percentage points in the median, but by 19 to 28 in copper, TiN and AuAl₂, and in an earlier test by 38 in VN."}, "notes": ["The spectrum is that of independent particles, without local fields or spin–orbit coupling. The free electrons' damping isn't calculated, but taken as 0.1 eV. The transitions between bands are smeared by 0.1 eV, and their lifetimes, which would smooth peaks and dips, are left out.", "A reflectance is a flat surface's at normal incidence, and the colour is that of its mirror reflection in daylight. They and ε are means over polarisations. The film is free-standing and has that mean ε, and the sunlight is AM1.5G. The sphere is far smaller than the wavelength, and a value for a range is a mean over photon energy.", "These are the figures of the magnetic order that is given, and can change much with that order. The plasma energy and colour can be far off if the moments are false.", "The lowest plasmon is taken as the first energy at which ε₁ rises through zero with an ε₂ under 2, or under 5 if that zero is sharp. The strongest peak of energy loss can lie far higher. Over 8 eV ε₁ often grazes zero, so the plasmon can be many eV wide, and another zero could have counted. Its energy hasn't been tested against measurement.", "The remaining notes are on the crystal's structure and ground state.", "r²SCAN can give a metal moments that are too large, or that the real one lacks, and can choose the wrong order."], "structure": {"cell": {"a": 3.052, "c": 15.271}, "sites": [["V", "1a", 0, 0, 0], ["V", "2g", 0, 0, 0.202], ["V", "2g", 0, 0, 0.4028], ["W", "2h", 0.5, 0.5, 0.1008], ["W", "2h", 0.5, 0.5, 0.3027], ["Mn", "1d", 0.5, 0.5, 0.5]], "relaxed_in": "r²SCAN", "starting_structure": "a calculated one from the Alexandria database"}, "values": {"unscreened_plasma_energy_of_free_electrons_eV": 5.73, "least_unscreened_plasma_energy_over_polarisations_eV": 4.27, "polarisation_of_plasmon_and_onset": "across c", "lowest_plasmon_eV": 16.21, "interband_onset_eV": null, "reflectance_percent": {"450 nm": 54, "550 nm": 56, "633 nm": 57, "650 nm": 57}, "permittivity_at_633_nm": {"ε1": 0.16, "ε2": 25}, "interband_ε2": {"0.5 eV": 98, "0.75 eV": 45, "1 eV": 35, "1.25 eV": 34, "1.5 eV": 31, "2 eV": 24, "3 eV": 21, "5 eV": 19}, "colour_CIELAB": {"L*": 79, "a*": 0, "b*": 2, "C*": 2}, "sunlight_absorbed_by_an_opaque_piece_percent": 36, "daylight_through_a_10_nm_film_percent": 18, "width_of_hyperbolic_range_eV": 0.0, "absorption_of_a_small_sphere_in_water_um2_per_um3": {"400 to 700 nm": 11, "700 to 1350 nm": 4.3}, "mean_interband_ε2_from_800_to_2500_nm": 43}, "ground_state": {"method": "r²SCAN", "program": "dft", "energy_above_hull_meV_per_atom": 26, "magnetic_order": "ferrimagnetic"}, "notes_on_the_results": {"notes": ["The free electrons' plasma energy is 5.73 eV (6.3 across c and 4.3 along c). The plasmon is given for light polarised across c, where the crystal conducts best. That polarisation's ε₁ first rises through zero at 1.96 eV, but with an ε₂ of 24 that is too damped to count as a plasmon. The lowest zero that is sharp, or has little loss, is the plasmon at 16.21 eV.", "For light polarised across c, the ε₂ of the transitions between bands is already over 1 at 0.3 eV, the lowest energy that is looked at, so no onset is given. A clear window, in which it stays under 1 just above the plasmon, is looked for only where the plasmon lies under 5 eV.", "The absorption of a small sphere of it in water has no strong, clear peak between 0.5 and 5 eV, but rises to 27 μm² per μm³ by 5 eV. The sphere's plasmon needs ε₁ near −3.5 and a small ε₂.", "From 3.50 eV to 3.74 eV, ε₁ is negative for one polarisation and positive for another, and that is the widest of several such stretches. But to count as hyperbolic it has to be larger in size than ε₂ in both, and no such range is 0.05 eV wide. Within that stretch it comes nearest at 3.61 eV, where ε is −1.5 + 22i across c and 1.3 + 22i along c."]}, "run_times": {"this_property": ["r²SCAN single point with independent-particle optics (10 atoms, 784 k-points, 166 bands, k·p interpolation between the k-points, spin-polarised): 96 s on 16 vCPUs (AMD EPYC)."]}}